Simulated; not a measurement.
{"formula": "Al5As2PSe3", "space_group": "Pmm2", "property": "band gap under pressure", "method": {"name": "r²SCAN, from cells of slightly less and more volume with the shape and atoms relaxed, at 0 K", "program": "dft", "known_error": "In our tests of r²SCAN on nine mostly stiff crystals without moments, the gap's dE/d ln V was on average 1.0 eV from the measured one and its dE/dP 7 meV per GPa, though a soft crystal's error per GPa can be many times that."}, "notes": ["The remaining notes are on the crystal's structure and ground state.", "The gap in r²SCAN is typically 20 to 30% too narrow, by our tests."], "structure": {"cell": {"a": 3.923, "b": 11.793, "c": 5.609}, "sites": [["Al", "1a", 0, 0, 0], ["Al", "2g", 0, 0.3412, 0.0043], ["Al", "2h", 0.5, 0.1637, 0.5115], ["As", "2g", 0, 0.1695, 0.2539], ["P", "1c", 0.5, 0, 0.7572], ["Se", "1b", 0, 0.5, 0.2478], ["Se", "2h", 0.5, 0.3379, 0.7401]], "relaxed_in": "r²SCAN", "starting_structure": "a calculated one, made by putting other elements into a structure from the Materials Project or the Crystallography Open Database and relaxing it with the learned potential PET-OMat"}, "values": {"gap_slope_with_pressure_meV_per_GPa": -56.1, "gap_slope_with_log_volume_eV": 3.04, "least_direct_gap_slope_with_log_volume_eV": 2.22, "hydrostatic_bulk_modulus_GPa": 54.2}, "ground_state": {"method": "r²SCAN", "program": "dft", "energy_above_hull_meV_per_atom": 6, "band_gap_eV": 1.52, "magnetic_order": "none"}, "notes_on_the_results": {"notes": ["With 2% less and more volume (steps of 0.02 in ln V), and the shape and atoms relaxed, the pressure changes by +1.13 and −1.04 GPa, which is a bulk modulus of 54.2 GPa. Each 1% of volume changes a by 0.29%, b by 0.34% and c by 0.37%.", "The r²SCAN gap changes by −61 meV when squeezed and by +60 meV when stretched, so dE/d ln V is 3.04 eV and dE/dP is −56.1 meV per GPa.", "The least direct gap changes by −46 meV when squeezed and by +43 meV when stretched, so its dE/d ln V is 2.22 eV and its dE/dP is −41.1 meV per GPa."]}, "run_times": {"this_property": ["r²SCAN relaxation in a fixed cell, 6 runs (11 atoms, 140 k-points): from 13 s (3 steps) to 22 s (4 steps) on 16 vCPUs (AMD EPYC), summing to 1.8 min.", "r²SCAN single point with band energies, 3 runs (11 atoms, 32 k-points, bands at 36 k-points): 13 to 17 s each on 4 vCPUs (AMD EPYC), summing to 45 s.", "Together these used 32 vCPU-minutes."]}}